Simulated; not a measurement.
{"formula": "PbWO4", "space_group": "I4_1/a", "property": "the gap and the moments in a hybrid functional", "method": {"name": "a hybrid functional, starting from the crystal as relaxed in r²SCAN", "program": "dft", "settings": {"hybrid": "r2SCANh"}, "run_in": "r²SCANh", "as_run": ["The DFT code calculated the crystal as relaxed in r²SCAN, with no atom moved, in r²SCANh, which has 10% exact exchange at every range, with the rest of exchange and correlation from r²SCAN."], "in_general": "Bands and any moments are made self-consistent in the hybrid from the ground state's magnetic order, with atoms held and without spin–orbit coupling. The less a crystal screens, the more exact exchange it needs. In our tests against 125 nonmagnetic solids' measured gaps, HSE06 was mostly nearer where PBE0 gave under 5 eV, which averaged 0.5 too wide. PBE0 was nearer above. Beyond 6.5 eV both fell short. The DFT code gives the levels and the moments, and our own scripts find the band edges among them.", "caveats": ["Spin–orbit coupling, which is left out, may narrow this gap. In our tests on 186 insulators with lead, pooled over methods from PBE and r²SCAN to hybrids and G₀W₀, it took 0.3 eV off the gap in the median, and up to 1.4."]}, "notes": ["The DFT code calculated the crystal as relaxed in r²SCAN, with no atom moved, in r²SCANh, which has 10% exact exchange at every range, with the rest of exchange and correlation from r²SCAN."], "structure": {"origin_choice": 2, "cell": {"a": 5.482, "c": 12.029}, "sites": [["Pb", "4a", 0, 0.25, 0.125], ["W", "4b", 0, 0.25, 0.625], ["O", "16f", 0.1412, 0.0182, 0.7073]], "relaxed_in": "r²SCAN", "starting_structure": "a measured one from the Crystallography Open Database"}, "values": {"band_gap_by_r²SCANh_in_eV": 4.35}, "notes_on_the_results": {"notes": ["Band gap (r²SCANh): 4.35 eV, indirect, from a point near k = (0.34, 0.4, 0) to a point near k = (0.48, 0.02, 0). The least direct gap is 4.47 eV, at a point near k = (0.46, 0, 0). Spin–orbit coupling, which is left out, may narrow this gap. In our tests on 186 insulators with lead, pooled over methods from PBE and r²SCAN to hybrids and G₀W₀, it took 0.3 eV off the gap in the median, and up to 1.4. r²SCAN's own gap is 3.67 eV, and its least direct gap is 3.78 eV. Here k is in the reciprocal axes of the conventional cell."]}, "run_times": {"this_calculation": ["r²SCANh single point with band energies (12 atoms, 32 k-points, bands at 5 k-points): 48 s on 16 vCPUs (AMD EPYC)."]}}